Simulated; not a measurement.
{"formula": "CsPaCl14", "space_group": "P1", "property": "electric field gradients and quadrupole couplings", "method": {"name": "r²SCAN+rVV10", "program": "dft", "known_error": "In our tests on 74 crystals, 83 quadrupole couplings of various elements lay typically 10% from the measured ones, and within 25% four times in five, though small ones can be far off."}, "notes": ["The gradients are for atoms at rest. Vzz is the tensor's principal value of largest size. A coupling is the size of eQVzz/h, for the isotope's tabulated quadrupole moment Q (Stone, IAEA, INDC(NDS)-0833, 2021). A site's number counts its element's sites in the structure's order. The gradients are calculated with harder PAW data than usual, which can change the gradients at elements other than Pa by about a tenth.", "Spin–orbit coupling is left out, which can move the gradients at and beside Pa. In our tests it moved some heavy elements' by next to nothing, and Bi's in Bi₂Se₃ by over half.", "The remaining notes are on the crystal's structure and ground state.", "Few compounds of Pa have been made, so a missing competing phase is likelier than usual.", "DFT overbinds the Cl₃⁻ ion. In our test of the free ion, Cl⁻ and Cl₂ bind by 1.07 eV in CCSD(T), but by 1.50 in r²SCAN and 1.29 in HSE06. So a crystal that holds it can seem more stable than it is, by about that difference for each ion. In our tests on three salts of Br₃⁻ and I₃⁻, which are measured from the solid halogens, r²SCAN and HSE06 differed by under 0.1 eV, against 0.6 to 0.7 for those of F₃⁻.", "Where empty 5f levels set the gap, that in r²SCAN+rVV10 can be far narrower than a hybrid functional's, and we haven't tested it against measurement."], "caution": "The crystal's structure or ground state is in some doubt; see the notes after the results.", "structure": {"cell": {"a": 6.124, "b": 6.974, "c": 11.246, "alpha": 89.11, "beta": 94.71, "gamma": 86.38}, "sites": [["Cs", "1a", 0, 0, 0], ["Pa", "1a", 0.5919, 0.4499, 0.7343], ["Cl", "1a", 0.3818, 0.4209, 0.5349], ["Cl", "1a", -0.0814, 0.2445, 0.6771], ["Cl", "1a", 0.3552, 0.4046, 0.0765], ["Cl", "1a", 0.127, 0.3948, 0.2029], ["Cl", "1a", 0.1995, 1.057, 0.4222], ["Cl", "1a", 0.2815, 0.6717, 0.7978], ["Cl", "1a", 0.7828, 0.7532, 0.644], ["Cl", "1a", 0.5248, -0.0545, 0.1551], ["Cl", "1a", 0.4774, -0.0974, 0.5281], ["Cl", "1a", 0.6689, 0.6762, 0.2543], ["Cl", "1a", 0.4586, 0.1467, 0.825], ["Cl", "1a", 0.8019, 0.5147, -0.0661], ["Cl", "1a", 0.8177, 0.3988, 0.352], ["Cl", "1a", 0.9722, 0.8648, 0.3473]], "relaxed_in": "r²SCAN+rVV10", "starting_structure": "a calculated one from the Alexandria database"}, "values": {"sites": {"Cs": {"Vzz_1e21_V_per_m2": -3.5, "asymmetry": 0.37, "isotope": "133Cs", "quadrupole_coupling_size_MHz": 0.29, "highest_NQR_line_MHz": 0.061}, "Pa": {"Vzz_1e21_V_per_m2": 15.8, "asymmetry": 0.16, "Vzz_axis": "towards a neighbouring Cl"}, "Cl1": {"Vzz_1e21_V_per_m2": 3.66, "asymmetry": 0.61, "isotope": "35Cl", "quadrupole_coupling_size_MHz": 7.23, "highest_NQR_line_MHz": 3.83}, "Cl2": {"Vzz_1e21_V_per_m2": 3.38, "asymmetry": 0.19, "isotope": "35Cl", "quadrupole_coupling_size_MHz": 6.69, "highest_NQR_line_MHz": 3.36}, "Cl3": {"Vzz_1e21_V_per_m2": 45.1, "asymmetry": 0.04, "isotope": "35Cl", "quadrupole_coupling_size_MHz": 89.1, "highest_NQR_line_MHz": 44.6}, "Cl4": {"Vzz_1e21_V_per_m2": 55.6, "asymmetry": 0.03, "isotope": "35Cl", "quadrupole_coupling_size_MHz": 110, "highest_NQR_line_MHz": 54.9}, "Cl5": {"Vzz_1e21_V_per_m2": -36.4, "asymmetry": 0.69, "isotope": "35Cl", "quadrupole_coupling_size_MHz": 72.0, "highest_NQR_line_MHz": 38.7}, "Cl6": {"Vzz_1e21_V_per_m2": 4.39, "asymmetry": 0.36, "isotope": "35Cl", "quadrupole_coupling_size_MHz": 8.68, "highest_NQR_line_MHz": 4.43}, "Cl7": {"Vzz_1e21_V_per_m2": 18.0, "asymmetry": 0.51, "isotope": "35Cl", "quadrupole_coupling_size_MHz": 35.5, "highest_NQR_line_MHz": 18.5}, "Cl8": {"Vzz_1e21_V_per_m2": 30.6, "asymmetry": 0.08, "isotope": "35Cl", "quadrupole_coupling_size_MHz": 60.4, "highest_NQR_line_MHz": 30.2}, "Cl9": {"Vzz_1e21_V_per_m2": 59.4, "asymmetry": 0.08, "isotope": "35Cl", "quadrupole_coupling_size_MHz": 117, "highest_NQR_line_MHz": 58.7}, "Cl10": {"Vzz_1e21_V_per_m2": 47.0, "asymmetry": 0.53, "isotope": "35Cl", "quadrupole_coupling_size_MHz": 92.9, "highest_NQR_line_MHz": 48.6}, "Cl11": {"Vzz_1e21_V_per_m2": 3.87, "asymmetry": 0.32, "isotope": "35Cl", "quadrupole_coupling_size_MHz": 7.64, "highest_NQR_line_MHz": 3.89}, "Cl12": {"Vzz_1e21_V_per_m2": 3.64, "asymmetry": 0.73, "isotope": "35Cl", "quadrupole_coupling_size_MHz": 7.19, "highest_NQR_line_MHz": 3.9}, "Cl13": {"Vzz_1e21_V_per_m2": 23.2, "asymmetry": 0.64, "isotope": "35Cl", "quadrupole_coupling_size_MHz": 45.9, "highest_NQR_line_MHz": 24.4}, "Cl14": {"Vzz_1e21_V_per_m2": 57.0, "asymmetry": 0.07, "isotope": "35Cl", "quadrupole_coupling_size_MHz": 113, "highest_NQR_line_MHz": 56.3}}}, "ground_state": {"method": "r²SCAN+rVV10", "program": "dft", "energy_above_hull_meV_per_atom": 89, "magnetic_order": "none"}, "notes_on_the_results": {"notes": ["The remaining notes are on the crystal's structure and ground state.", "The crystal's relaxation moved far from the starting structure.", "The crystal's strongest bonds, judged by their lengths, formed layers before its relaxation, and now form a three-dimensional network."]}, "run_times": {"this_property": ["r²SCAN+rVV10 single point with electric field gradients (16 atoms, 90 k-points, 800 eV cutoff): 3.7 min on 16 vCPUs (Intel Xeon)."]}}